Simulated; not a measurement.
{"material": "amorphous SiO₂/largely crystalline HfO₂ with an oxide layer of W, at 3.6×10¹⁴ cations/cm²", "family": "thinner and thicker dipole layers between amorphous silica and largely crystalline hafnia", "design": {"dopant": "W", "codopant": null, "share": 50, "cations": 4}, "added_cations_1e14_per_cm2": {"W": 3.63}, "method": "Learned potentials made this structure. NEP89 quenched the two films, and PET-MAD relaxed them, and then, with every mass set to 25 u, melted the middle of the stack at 5000 K, held it at 3200 K for 4.5 ps, cooled it to 1400 K in 9 ps and then to 100 K, and relaxed it. r²SCAN at 500 eV (PAW, Γ point, dipole correction) then relaxed it for up to 12 steps, towards 0.12 eV/Å. Atoms tagged 0 stayed where the potentials put them, and those tagged 2 moved as one body. The undoped stacks' and crystalline oxides' values were calculated beforehand in the DFT code, with the same PAW files. A threshold shift is the vacuum step of a blank, which is the same stack with a layer of HfO₂, less this stack's. The blank's layer has as many cations as this one. What HSE06 adds to the blank is taken from a blank with eight. No cell was tested for whether bonds still join the silica to the hafnia.", "check_against_measurements": "At this dose the method failed its check. With La, Al and Y, mean shifts from the blank were 0.165 V off, where predicting no shift gives 0.166, though the three came out in the measured order. From the stack with no layer, which wasn't the check's zero, they were 0.05 V off. The measured values were interpolated or scaled from other doses, and the other elements and quantities are unchecked at this one. No measured shift was compared for W.", "limits": "There is no silicon channel, gate metal or fixed charge, and the layer was put at the interface by hand. The potentials have no explicit long-range electrostatics. PET-MAD's energies favour large dipoles more than r²SCAN's do, so it probably exaggerates differences between layers. The slab's free faces can set its gap. The melt's height is fixed by an assumed volume for each oxide, which the added thickness mostly repeats.", "note": "This is one small glass. Its step scatters from glass to glass by 0.6 to 1.2 V, depending on the layer, so only the mean of many is a prediction. A state's shares are as the DFT code divides it among the atoms, and another division would give other shares.", "zero_of_the_shifts": "The blank only adds HfO₂ to HfO₂, which should shift nothing, yet its vacuum step lies 0.21 ± 0.05 V from that of the stack with no layer, for an unknown cause. So the zero of these shifts is unsure by about that much, and those from the blank were mostly more negative than the measured ones. This layer's mean shift is negative from the blank and positive from the stack with no layer, so the calculation doesn't show which way it moves a threshold.", "threshold_shift_of_all_cells_V": {"mean": -0.189, "standard_error": 0.075, "cells": 126, "mean_from_the_stack_with_no_layer": 0.023}, "r2SCAN": {"vacuum_step_hafnia_less_silica_eV": -1.989, "slab_gap_eV": 2.817, "highest_filled_state_shares": {"O": 0.95, "Si": 0.03, "Hf": 0.01, "W": 0.01}, "lowest_empty_state_shares": {"O": 0.39, "Si": 0.01, "Hf": 0.05, "W": 0.55}, "threshold_shift_V": 0.321, "largest_force_left_eV_per_angstrom": 0.118, "dopants": {"W": {"effective_coordination_number": 4.22, "oxygen_bond_angstrom": 1.812, "share_of_its_oxygens_on_Si": 0.17, "share_of_its_oxygens_on_Hf": 0.67}}, "Si_O_Si_bridges": 45, "oxygens_on_one_Si": 6, "O_O_bonds": 0}, "structure_from_the_learned_potentials": {"cell_angstrom": [10.5, 10.5, 29.0], "elements": "O O O Si O O Si O O Si Si Si O O Si Si O Si O Si O Si Si Si O O Si O Si O O O Si Si O O Si O O Si O O Si O O O O O O O O O O Si O Si Si O O Si O O O O O O O O Si O O O O O O O Hf Hf Hf Hf Hf Hf O Hf O Hf O O O O Hf O Hf O O O Hf O O Hf O O O O O O Hf Hf O O O O Hf Hf O O O O O O O O O O Hf O O O O O Hf Hf Hf Hf O Hf O Hf O O O O O Hf O O W O O O O O O O O O O W W W", "tags": "1001000010000011101111011111001000101000010000101111001100011000011101012112222121111112122211222211221111112121212121112122212122112222121212211111111111111111", "positions_angstrom": [[8.465, 1.679, 17.763], [1.394, 6.51, 7.622], [8.62, 4.161, 5.365], [0.705, 5.915, 11.106], [8.257, 10.079, 8.904], [5.277, 7.773, 5.836], [3.845, 8.242, 6.404], [9.301, 0.424, 6.803], [5.585, 8.673, 9.882], [4.896, 7.31, 9.115], [1.675, 0.043, 8.99], [8.517, 4.153, 8.493], [9.757, 8.275, 7.536], [2.667, 0.768, 7.953], [7.03, 9.52, 10.0], [6.091, 3.452, 11.463], [5.714, 2.145, 12.335], [6.628, 7.547, 6.69], [4.311, 6.306, 10.14], [2.514, 10.228, 12.025], [4.234, 1.735, 10.155], [5.792, 8.183, 14.407], [4.367, 3.67, 6.407], [3.026, 7.804, 13.474], [8.04, 8.722, 10.957], [10.107, 4.692, 11.19], [8.526, 5.04, 11.288], [0.618, 6.519, 12.593], [2.022, 5.938, 6.239], [6.277, 7.185, 8.257], [6.627, 8.204, 13.051], [3.202, 4.806, 6.273], [3.911, 0.792, 6.943], [8.727, 9.536, 7.454], [6.305, 3.025, 9.874], [3.847, 7.892, 8.008], [8.107, 7.985, 12.375], [3.892, 2.138, 5.985], [4.679, 3.568, 7.997], [0.535, 7.675, 8.342], [0.061, 2.708, 6.533], [7.513, 3.99, 11.996], [7.195, 4.681, 6.035], [7.486, 8.92, 6.622], [1.434, 8.998, 8.586], [0.747, 5.16, 5.523], [9.323, 8.492, 13.269], [3.81, 9.864, 6.162], [0.333, 6.955, 9.858], [6.433, 0.337, 10.723], [4.274, 8.625, 14.162], [4.063, 0.151, 12.202], [7.202, 4.192, 7.573], [10.064, 4.243, 6.184], [8.265, 6.406, 12.064], [3.695, 5.568, 11.453], [5.148, 2.332, 8.925], [7.341, 6.294, 5.974], [0.371, 0.977, 8.789], [5.104, 1.012, 11.353], [1.99, 0.127, 10.569], [2.702, 7.331, 5.65], [9.688, 4.899, 7.636], [8.979, 2.593, 8.609], [5.714, 4.137, 5.557], [2.189, 5.221, 10.965], [4.794, 4.414, 11.68], [8.109, 5.078, 9.732], [9.943, 1.676, 7.658], [3.64, 6.436, 12.822], [5.21, 1.019, 7.938], [2.477, 8.632, 12.185], [10.014, 0.855, 23.635], [8.58, 2.659, 15.009], [9.976, 4.425, 19.924], [1.264, 3.248, 21.619], [3.017, 4.665, 22.101], [1.264, 2.003, 23.207], [8.27, 7.247, 23.21], [10.112, 5.702, 17.793], [6.516, 4.666, 22.1], [8.31, 3.136, 19.502], [1.857, 2.724, 14.893], [6.384, 0.392, 18.235], [8.207, 6.947, 14.999], [10.194, 0.453, 18.251], [3.093, 6.997, 19.715], [8.276, 8.497, 21.628], [9.948, 7.114, 19.49], [1.266, 5.776, 21.82], [10.017, 9.912, 22.113], [1.268, 8.497, 21.627], [1.087, 3.123, 19.562], [1.218, 4.33, 17.974], [10.02, 8.544, 23.59], [3.016, 8.546, 23.583], [8.266, 2.0, 23.205], [3.014, 3.298, 23.576], [2.995, 4.152, 19.908], [8.198, 8.214, 19.512], [10.015, 3.296, 23.581], [4.765, 0.527, 21.817], [1.227, 9.534, 17.985], [4.397, 1.499, 18.626], [6.502, 9.708, 19.98], [4.63, 6.815, 17.607], [4.852, 8.147, 19.512], [2.877, 5.557, 18.289], [4.768, 5.78, 21.812], [8.075, 9.583, 17.877], [6.513, 3.297, 23.571], [9.948, 1.869, 19.732], [3.014, 9.914, 22.11], [0.008, 7.203, 14.339], [3.021, 6.103, 23.629], [6.528, 7.174, 19.648], [8.268, 0.524, 21.821], [2.94, 0.419, 16.044], [6.396, 4.254, 15.967], [9.991, 9.664, 19.893], [3.015, 0.857, 23.632], [8.301, 7.026, 17.634], [1.263, 0.525, 21.822], [4.763, 3.253, 21.617], [6.515, 9.914, 22.109], [6.356, 1.584, 16.489], [6.517, 6.103, 23.628], [4.845, 9.514, 17.956], [8.271, 3.248, 21.619], [8.268, 5.776, 21.817], [3.048, 0.104, 18.113], [5.002, 3.196, 19.547], [4.764, 2.003, 23.201], [4.769, 7.25, 23.207], [10.016, 6.102, 23.633], [10.017, 4.663, 22.105], [0.175, 0.866, 16.132], [1.267, 7.248, 23.212], [3.412, 5.166, 15.935], [6.518, 8.545, 23.581], [3.005, 9.606, 19.932], [4.767, 8.502, 21.625], [6.513, 0.857, 23.63], [1.224, 8.187, 19.475], [10.325, 5.902, 15.886], [1.368, 6.836, 17.91], [8.225, 8.195, 16.209], [9.846, 8.786, 15.878], [6.653, 1.899, 19.547], [5.624, 6.668, 15.058], [1.898, 7.744, 14.609], [1.653, 0.375, 13.283], [8.501, 4.144, 17.659], [6.618, 9.027, 15.571], [4.705, 4.367, 17.962], [1.557, 1.496, 18.486], [6.62, 4.339, 20.009], [7.644, 2.876, 16.394], [1.592, 1.057, 15.045], [5.051, 5.516, 16.367]]}, "structure_after_r2SCAN": {"cell_angstrom": [10.5, 10.5, 29.0], "elements": "O O O Si O O Si O O Si Si Si O O Si Si O Si O Si O Si Si Si O O Si O Si O O O Si Si O O Si O O Si O O Si O O O O O O O O O O Si O Si Si O O Si O O O O O O O O Si O O O O O O O Hf Hf Hf Hf Hf Hf O Hf O Hf O O O O Hf O Hf O O O Hf O O Hf O O O O O O Hf Hf O O O O Hf Hf O O O O O O O O O O Hf O O O O O Hf Hf Hf Hf O Hf O Hf O O O O O Hf O O W O O O O O O O O O O W W W", "tags": "1001000010000011101111011111001000101000010000101111001100011000011101012112222121111112122211222211221111112121212121112122212122112222121212211111111111111111", "positions_angstrom": [[8.718, 1.457, 17.643], [1.394, 6.51, 7.622], [8.62, 4.161, 5.365], [0.79, 5.822, 11.016], [8.257, 10.079, 8.904], [5.277, 7.773, 5.836], [3.845, 8.242, 6.404], [9.301, 0.424, 6.803], [5.59, 8.663, 9.894], [4.896, 7.31, 9.115], [1.675, 0.043, 8.99], [8.517, 4.153, 8.493], [9.757, 8.275, 7.536], [2.667, 0.768, 7.953], [7.056, 9.483, 10.002], [6.179, 3.408, 11.436], [5.778, 2.123, 12.33], [6.628, 7.547, 6.69], [4.344, 6.284, 10.125], [2.579, 10.168, 11.992], [4.272, 1.721, 10.173], [5.956, 8.057, 14.351], [4.367, 3.67, 6.407], [3.167, 7.737, 13.418], [8.099, 8.626, 10.877], [10.182, 4.609, 11.1], [8.611, 4.98, 11.259], [0.761, 6.408, 12.51], [2.022, 5.938, 6.239], [6.277, 7.185, 8.257], [6.783, 8.143, 13.002], [3.202, 4.806, 6.273], [3.911, 0.792, 6.943], [8.727, 9.536, 7.454], [6.356, 2.974, 9.847], [3.847, 7.892, 8.008], [8.252, 7.928, 12.307], [3.892, 2.138, 5.985], [4.679, 3.568, 7.997], [0.535, 7.675, 8.342], [0.061, 2.708, 6.533], [7.612, 3.921, 11.97], [7.195, 4.681, 6.035], [7.486, 8.92, 6.622], [1.434, 8.998, 8.586], [0.747, 5.16, 5.523], [9.489, 8.426, 13.18], [3.81, 9.864, 6.162], [0.369, 6.918, 9.842], [6.483, 0.284, 10.769], [4.44, 8.507, 14.12], [4.1, 0.149, 12.214], [7.202, 4.192, 7.573], [10.064, 4.243, 6.184], [8.408, 6.338, 12.059], [3.755, 5.489, 11.403], [5.148, 2.332, 8.925], [7.341, 6.294, 5.974], [0.371, 0.977, 8.789], [5.156, 0.988, 11.36], [2.018, 0.102, 10.564], [2.702, 7.331, 5.65], [9.688, 4.899, 7.636], [8.979, 2.593, 8.609], [5.714, 4.137, 5.557], [2.266, 5.113, 10.88], [4.892, 4.378, 11.629], [8.124, 5.083, 9.732], [9.943, 1.676, 7.658], [3.711, 6.345, 12.776], [5.21, 1.019, 7.938], [2.619, 8.572, 12.132], [10.309, 0.594, 23.497], [8.84, 2.416, 14.866], [10.261, 4.186, 19.8], [1.56, 2.987, 21.481], [3.312, 4.404, 21.962], [1.559, 1.742, 23.069], [8.565, 6.986, 23.072], [10.406, 5.497, 17.642], [6.811, 4.405, 21.962], [8.595, 2.907, 19.359], [2.019, 2.627, 14.867], [6.657, 0.179, 18.105], [8.428, 6.776, 14.866], [10.466, 0.229, 18.148], [3.392, 6.752, 19.595], [8.571, 8.236, 21.49], [10.234, 6.891, 19.324], [1.561, 5.515, 21.682], [10.312, 9.65, 21.975], [1.563, 8.236, 21.489], [1.375, 2.901, 19.422], [1.503, 4.111, 17.838], [10.315, 8.283, 23.451], [3.311, 8.285, 23.445], [8.561, 1.739, 23.067], [3.309, 3.037, 23.437], [3.287, 3.916, 19.773], [8.475, 7.976, 19.384], [10.31, 3.035, 23.442], [5.06, 0.266, 21.678], [1.511, 9.314, 17.846], [4.688, 1.259, 18.5], [6.777, 9.477, 19.841], [4.95, 6.571, 17.491], [5.135, 7.918, 19.376], [3.173, 5.324, 18.165], [5.062, 5.519, 21.674], [8.344, 9.365, 17.772], [6.808, 3.036, 23.433], [10.228, 1.645, 19.602], [3.309, 9.653, 21.971], [0.173, 7.098, 14.229], [3.316, 5.842, 23.49], [6.807, 6.945, 19.558], [8.563, 0.263, 21.683], [3.169, 0.304, 15.921], [6.706, 4.079, 15.805], [10.282, 9.421, 19.774], [3.31, 0.596, 23.493], [8.531, 6.802, 17.506], [1.558, 0.264, 21.684], [5.058, 2.992, 21.478], [6.81, 9.654, 21.97], [6.616, 1.405, 16.37], [6.812, 5.842, 23.489], [5.119, 9.286, 17.817], [8.566, 2.987, 21.481], [8.563, 5.516, 21.678], [3.333, -0.121, 17.963], [5.286, 2.963, 19.403], [5.059, 1.742, 23.063], [5.064, 6.989, 23.068], [10.311, 5.84, 23.494], [10.312, 4.402, 21.966], [0.379, 0.71, 16.083], [1.562, 6.987, 23.073], [3.694, 4.94, 15.774], [6.813, 8.284, 23.442], [3.294, 9.364, 19.79], [5.062, 8.241, 21.486], [6.808, 0.596, 23.491], [1.52, 7.96, 19.329], [10.569, 5.762, 15.758], [1.681, 6.612, 17.78], [8.434, 7.994, 16.107], [10.035, 8.636, 15.791], [6.935, 1.672, 19.423], [5.83, 6.509, 14.93], [2.036, 7.695, 14.55], [1.7, 0.268, 13.255], [8.826, 3.912, 17.505], [6.808, 8.839, 15.536], [4.982, 4.119, 17.805], [1.856, 1.256, 18.414], [6.911, 4.101, 19.861], [7.921, 2.67, 16.258], [1.778, 0.954, 14.993], [5.328, 5.299, 16.214]]}, "run_times": ["melt and quench of 2 cells with the learned potential PET-MAD, 64 runs (160 atoms): 2,167 to 4,503 s each on 4 vCPUs (AMD EPYC, Intel Xeon).", "r²SCAN relaxation, 128 runs (160 atoms): 120 to 863 s each on 16 vCPUs (AMD EPYC, Intel Xeon).", "HSE06 single point, 4 runs (160 atoms): 440 to 1,287 s each on 16 vCPUs (AMD EPYC, Intel Xeon)."]}